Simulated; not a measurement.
{"formula": "Rb3LiPu2S6", "space_group": "C2/m", "property": "effective masses", "method": {"name": "r²SCAN+rVV10 without spin–orbit coupling or phonons, as the bare bands' conductivity masses, averaged over each edge's carriers at 300 K", "program": "The DFT code and BoltzTraP2 26.3.1", "known_error": "We have no test on magnets or on bands as narrow as its electrons', whose masses depend strongly on the functional, and whose real carriers often hop as small polarons."}, "notes": ["A carrier's mass is the harmonic mean over directions.", "The distance to the next band is the least at one k-point, among the states within 0.1 eV of the edge.", "A density-of-states mass is that of one band with both spins which would hold as many carriers.", "The moments are held in their order, which a real crystal may have lost at 300 K. Another order, even of nearly the same energy, can halve or double a heavy mass.", "Values are capped at 50 mₑ. A heavier mass is only rough, and the interpolation's noise can make it far too light.", "In reality an actinide's 5f bands are much changed by spin–orbit coupling and by correlation, which are left out, so the figures for any edge that is made of them are only a rough guide.", "Coordinates of k are in the reciprocal axes of the conventional cell.", "The remaining notes are on the crystal's structure and ground state.", "A partly filled 5f shell has several states in r²SCAN, and a calculation can end in one that is up to 0.1 eV per atom above the lowest, with another gap and another ranking of the magnetic orders.", "r²SCAN puts the filled 5f levels of plutonium too high and the empty ones too low, so the real gap may be much wider than r²SCAN's.", "r²SCAN+rVV10 can choose the wrong magnetic order, or give one to a crystal that really has none."], "caution": "Some of these results are doubtful; see the notes after them.", "values": {"electron_mass_mₑ": 15, "electron_masses_by_direction_mₑ": {"along a": 6.0, "along b": 37, "normal to the ab plane": "over 50"}, "electron_density_of_states_mass_mₑ": 11, "effective_density_of_conduction_states_at_300_K_per_cm3": 8.9e+20, "conduction_bottom_at": "zone-boundary point k = (0, 0, 0.5)", "distance_to_the_next_conduction_band_of_its_spin_eV": 0.03, "distance_to_the_conduction_bottom_of_the_other_spin_eV": 1.3, "hole_mass_mₑ": 2.0, "hole_masses_by_direction_mₑ": {"along b": 0.86, "at 13° from the normal to the bc plane": 4.9, "at 13° from c": 7.7}, "hole_density_of_states_mass_mₑ": 1.8, "effective_density_of_valence_states_at_300_K_per_cm3": 6e+19, "valence_top_at": "zone-boundary point k = (0, 1, 0)", "distance_to_the_next_valence_band_of_its_spin_eV": 0.02, "distance_to_the_valence_top_of_the_other_spin_eV": 0.78}, "structure": {"cell": {"a": 6.961, "b": 12.272, "c": 7.889, "beta": 107.33}, "sites": [["Rb", "2a", 0, 0, 0], ["Rb", "4g", 0, 0.343, 0], ["Li", "2d", 0, 0.5, 0.5], ["Pu", "4h", 0, 0.1669, 0.5], ["S", "4i", 0.2164, 0, 0.6861], ["S", "8j", 0.239, 0.3241, 0.6938]], "relaxed_in": "r²SCAN+rVV10", "starting_structure": "a calculated one from the Alexandria database"}, "ground_state": {"method": "r²SCAN+rVV10", "program": "dft", "energy_above_hull_meV_per_atom": 17, "magnetic_order": "ferromagnetic", "kind_of_order_is_decided_in_this_method": false}, "notes_on_the_results": {"notes": ["Electrons, whose edge lies at the zone-boundary point k = (0, 0, 0.5): 6.02 mₑ along a, 37.1 along b and 410 normal to the ab plane, with a harmonic mean of 15.3. Their density-of-states mass, that of one band with both spins which would hold as many carriers as all their valleys do, is 10.8 mₑ. At the edge's own wavevector, the next band of its spin lies 0.09 eV higher. Among the states within 0.1 eV of the edge, that vertical distance falls to about 0.03 eV. The other spin's edge lies about 1.30 eV higher.", "HSE06 puts the conduction bottom at Γ, so the electrons' masses may differ from these.", "The gap of these bands, 0.59 eV, is well under HSE06's, 1.65, so their edges may be other states than the real ones, or have other shapes.", "The remaining notes are on the crystal's structure and ground state.", "The ground state's moments on plutonium are the spins alone, without the orbital moments that spin–orbit coupling brings. The real moments on plutonium, and their order, may be quite different, or they may vanish.", "The magnetic order is undecided, since the lowest states are too close to rank with confidence."]}, "run_times": {"this_property": ["r²SCAN+rVV10 single point with band energies, 7 runs (12 atoms, 160 k-points, spin-polarised): from 70 s (bands at 320 k-points) to 2.6 min (bands at 292 k-points) on 16 vCPUs, summing to 13 min.", "BoltzTraP2, band interpolation and Boltzmann transport (12 atoms, 9 bands, 573 irreducible k-points): 26 s on 4 vCPUs (Intel Xeon).", "Together these used 3.4 vCPU-hours."]}}